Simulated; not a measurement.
{"material": "Hf(0001) on LaScO₃(010) (orthorhombic perovskite structure)", "family": "metal films on oxides and halides", "design": {"metal": "Hf(0001)", "substrate": "LaScO3(010)"}, "interface": "Hf(0001) on LaScO₃(010) (orthorhombic perovskite structure)", "metal_structure": "hcp", "model": "A clean film on a clean face, at 0 K. It is strained to a common cell with at least six of its atoms to a layer, and never to a smaller one or a multiple of that, even where the two lattices match, so it usually meets the face at many different sites. The work of adhesion is the work to part them, or twice the metal's surface energy if that is less. The contact angle follows from it by the Young–Dupré equation.", "method": "r²SCAN+rVV10 with PAW, in the DFT code. The learned potential PET-MAD searched for the face's reconstruction and the film's placing, and DFT relaxed the lowest that it found, with the ceramic's lower half held and the film's outer layers rigid. There is no dipole correction. The film was laid on two reconstructions. The first is from a search of the face's smallest cell, and the second is the lowest that fits this cell from further searches, of larger cells too. The work is counted from the more stable interface, which is the second, to the lower of the two bare slabs and of the two free films. The structures, the distances and the work before the sides relax are that interface's. The ceramic's surface energy is that of the lowest reconstruction that PET-MAD found in short searches of the face's smallest cell and of larger ones, by r²SCAN+rVV10, with its own PAW datasets and a smooth cutoff centred on 540 eV. It was relaxed on the slab's top, and the underside's share was taken off, so that the value is for a slab with it on both faces. A longer search might lower it. The metal's surface energy is for the film's own strain, by r²SCAN+rVV10, with its own PAW datasets and a smooth cutoff centred on 330 eV. The crystal was strained in the plane as the film is, and its planes' spacing was relaxed. A slab of eight such planes, with one cell in the plane and so no room to reconstruct, was relaxed, and counted from that crystal. With no strain that method gives 2.16 J/m², against 2.17 at 450 eV in the DFT code. Each material's crystal and the ceramic's surface energy were calculated once beforehand, and aren't among this design's timed runs. The crystals are from the DFT code.", "check_against_measurements": {"summary": "The work of adhesion was compared with published wetting, mostly read at second hand (Harding 1970, Ogino 1973, Li 1992, Gladkikh 2015, and others). Nearly all is of liquid drops, whose works were divided by 0.78, the median ratio of the liquids' measured tensions to the calculated surface energies. On 46 pairs, changes were 0.73 J/m² off, against 0.84 for predicting none, but changes of substrate alone were no better than predicting none, and Fe, Co and Ni on silica came out about 1 J/m² too low. So the least change is supported only for a change of metal. A single contact angle, fitted to all pairs, does better, at 0.60. Pairs that reacted in the laboratory were left out, though some are allowed here, such as Ti on MgO. The angle was not scored, and the height and the barrier are unchecked. Three pairs that were found later, on Y₂O₃ and BaTiO₃, were missed by 0.4 to 0.6 J/m², and leave those figures nearly as they are. Only 16 of the listed crystals were compared, so the rest are unchecked, as are films of Sb, Bi and compounds.", "properties": {"work of adhesion": {"bar": "missed, with an error in a change of 0.73 J/m² where at most 0.45 was allowed, and 73% of signs right where 80% were needed", "least_change_taken_as_resolved": "0.8 J/m²"}}, "failed": {"a work of adhesion's change between two substrates": "an error in a change of 0.68 J/m², against a bar of 0.45 and 0.60 for predicting no change"}}, "warnings": ["This face is polar, so half of its outermost plane was moved to the slab's other side. A real one may be compensated otherwise."], "caution": "Some of these results are doubtful; see the notes after them.", "work_of_adhesion_J_per_m2": 1.79, "work_to_part_J_per_m2": 1.79, "work_to_part_before_sides_relax_J_per_m2": 3.21, "work_to_part_by_PET_MAD_J_per_m2": 1.42, "given_back_as_sides_relax_J_per_m2": {"film": 0.29, "ceramic": 1.13}, "contact_angle_degrees": 99, "metal_surface_energy_J_per_m2": 2.12, "ceramic_surface_energy_mean_of_both_faces_J_per_m2": 1.75, "first_layer_above_highest_ceramic_atom_angstrom": 1.16, "first_layer_to_nearest_ceramic_atom": {"Hf–Sc": {"least_angstrom": 2.84, "mean_angstrom": 3.43, "film_atoms": 14, "film_atoms_near_the_least": 10, "near_means_within_angstrom": 0.35}, "Hf–O": {"least_angstrom": 2.05, "mean_angstrom": 2.55, "film_atoms": 14, "film_atoms_near_the_least": 9, "near_means_within_angstrom": 0.35}, "Hf–La": {"least_angstrom": 3.69, "mean_angstrom": 4.08, "film_atoms": 14, "film_atoms_near_the_least": 9, "near_means_within_angstrom": 0.35}}, "in_the_top_angstrom_of_a_cell_of_the_bare_face": "8 O and 4 Sc, over the 4 cells that the film spans, for the reconstruction under the film", "area_angstrom2": 130.9, "film_principal_strains": [0.036, 0.0266], "angle_as_laid_between_film_shortest_in_plane_bond_and_face_shortest_repeat_degrees": 30.2, "k_mesh": [5, 1, 1], "electron_barrier_with_HSE06_edges_eV": 1.78, "ceramic_HSE06_gap_on_its_mesh_eV": 5.86, "barrier_range_over_the_middle_atoms_eV": 0.54, "barrier_definition": "The bulk's HSE06 conduction edge, lined up on the electrostatic potential at the slab's middle atoms, less the slab's r²SCAN+rVV10 Fermi level. The range is the span of those atoms' line-ups. That span is between single sites of a thin, relaxed slab, and isn't the mean's error. In 173 test designs the innermost atoms alone moved the mean by at most about 0.25 eV.", "crystals": ["LaScO₃ is indexed in Pnma, with a = 5.776 Å, b = 8.071 Å, c = 5.665 Å, as DFT relaxed it. It started from the Crystallography Open Database's entry 1532823, which PET-MAD relaxed first."], "structure_relaxed_by_PET_MAD": {"cell_angstrom": [[5.665, 0.0, 0.0], [0.0, 23.103, 0.0], [0.0, 0.0, 36.504]], "elements": ["Sc", "Sc", "Sc", "Sc", "O", "O", "O", "O", "O", "O", "O", "O", "La", "La", "La", "La", "La", "La", "La", "La", "O", "O", "O", "O", "O", "O", "O", "O", "O", "O", "O", "O", "O", "O", "O", "O", "Sc", "Sc", "Sc", "Sc", "Sc", "Sc", "Sc", "Sc", "O", "O", "O", "O", "O", "O", "O", "O", "La", "La", "La", "La", "La", "La", "La", "La", "O", "O", "O", "O", "O", "O", "O", "O", "O", "O", "O", "O", "O", "O", "O", "O", "Sc", "Sc", "Sc", "Sc", "Sc", "Sc", "Sc", "Sc", "O", "O", "O", "O", "O", "O", "O", "O", "La", "La", "La", "La", "La", "La", "La", "La", "O", "O", "O", "O", "O", "O", "O", "O", "O", "O", "O", "O", "O", "O", "O", "O", "Sc", "Sc", "Sc", "Sc", "Sc", "Sc", "Sc", "Sc", "O", "O", "O", "O", "O", "O", "O", "O", "La", "La", "La", "La", "La", "La", "La", "La", "O", "O", "O", "O", "O", "O", "O", "O", "O", "O", "O", "O", "O", "O", "O", "O", "Sc", "Sc", "Sc", "Sc", "Hf", "Hf", "Hf", "Hf", "Hf", "Hf", "Hf", "Hf", "Hf", "Hf", "Hf", "Hf", "Hf", "Hf", "Hf", "Hf", "Hf", "Hf", "Hf", "Hf", "Hf", "Hf", "Hf", "Hf", "Hf", "Hf", "Hf", "Hf", "Hf", "Hf", "Hf", "Hf", "Hf", "Hf", "Hf", "Hf", "Hf", "Hf", "Hf", "Hf", "Hf", "Hf", "Hf", "Hf", "Hf", "Hf", "Hf", "Hf", "Hf", "Hf", "Hf", "Hf", "Hf", "Hf", "Hf", "Hf"], "positions_angstrom": [[2.74, 2.979, 5.5], [2.74, 8.755, 5.5], [2.74, 14.53, 5.5], [2.74, 20.306, 5.5], [1.393, 1.767, 5.837], [1.393, 7.543, 5.837], [1.393, 13.319, 5.837], [1.393, 19.094, 5.837], [1.782, 4.508, 5.894], [1.782, 10.283, 5.894], [1.782, 16.059, 5.894], [1.782, 21.835, 5.894], [2.696, 0.258, 7.429], [2.696, 6.034, 7.429], [2.696, 11.81, 7.429], [2.696, 17.586, 7.429], [0.179, 3.242, 7.424], [0.179, 9.017, 7.424], [0.179, 14.793, 7.424], [0.179, 20.569, 7.424], [3.546, 2.675, 7.278], [3.546, 8.45, 7.278], [3.546, 14.226, 7.278], [3.546, 20.002, 7.278], [4.959, 5.476, 7.501], [4.959, 11.252, 7.501], [4.959, 17.028, 7.501], [4.959, 22.804, 7.501], [1.659, 4.567, 9.017], [1.659, 10.343, 9.017], [1.659, 16.119, 9.017], [1.659, 21.894, 9.017], [1.191, 1.709, 8.992], [1.191, 7.485, 8.992], [1.191, 13.261, 8.992], [1.191, 19.037, 8.992], [2.867, 2.889, 9.463], [2.867, 8.665, 9.463], [2.867, 14.441, 9.463], [2.867, 20.216, 9.463], [5.61, 0.015, 9.402], [5.61, 5.791, 9.402], [5.61, 11.566, 9.402], [5.61, 17.342, 9.402], [3.99, 1.208, 9.883], [3.99, 6.984, 9.883], [3.99, 12.759, 9.883], [3.99, 18.535, 9.883], [4.49, 4.072, 9.923], [4.49, 9.847, 9.923], [4.49, 15.623, 9.923], [4.49, 21.399, 9.923], [2.88, 5.53, 11.47], [2.88, 11.305, 11.47], [2.88, 17.081, 11.47], [2.88, 22.857, 11.47], [5.61, 2.636, 11.471], [5.61, 8.411, 11.471], [5.61, 14.187, 11.471], [5.61, 19.963, 11.471], [2.289, 3.058, 11.447], [2.289, 8.834, 11.447], [2.289, 14.61, 11.447], [2.289, 20.385, 11.447], [0.55, 0.185, 11.461], [0.55, 5.961, 11.461], [0.55, 11.737, 11.461], [0.55, 17.512, 11.461], [4.507, 4.068, 13.063], [4.507, 9.844, 13.063], [4.507, 15.619, 13.063], [4.507, 21.395, 13.063], [3.99, 1.18, 13.063], [3.99, 6.956, 13.063], [3.99, 12.732, 13.063], [3.99, 18.507, 13.063], [0.0, 0.0, 13.481], [0.0, 5.776, 13.481], [0.0, 11.552, 13.481], [0.0, 17.327, 13.481], [2.832, 2.888, 13.481], [2.832, 8.664, 13.481], [2.832, 14.439, 13.481], [2.832, 20.215, 13.481], [1.2, 1.654, 13.979], [1.186, 7.435, 13.933], [1.187, 13.226, 13.966], [1.186, 19.006, 13.946], [1.646, 4.529, 13.948], [1.65, 10.34, 13.929], [1.656, 16.116, 13.934], [1.639, 21.886, 13.948], [2.743, 0.188, 15.502], [2.777, 6.052, 15.464], [2.769, 11.784, 15.478], [2.771, 17.593, 15.456], [0.054, 3.102, 15.471], [0.092, 8.898, 15.46], [0.078, 14.684, 15.489], [0.087, 20.445, 15.49], [3.338, 2.665, 15.626], [3.415, 8.519, 15.476], [3.396, 14.224, 15.561], [3.409, 20.089, 15.536], [5.12, 5.477, 15.529], [5.097, 11.337, 15.543], [5.114, 17.136, 15.554], [5.072, 22.963, 15.569], [1.731, 4.691, 17.208], [1.676, 10.326, 17.066], [1.707, 16.163, 17.06], [1.578, 21.917, 17.089], [0.979, 1.861, 17.32], [1.212, 7.44, 17.003], [1.101, 13.276, 17.18], [1.249, 18.992, 17.052], [2.762, 2.945, 17.538], [2.866, 8.68, 17.459], [2.809, 14.461, 17.536], [2.827, 20.256, 17.557], [5.608, 23.085, 17.592], [0.002, 5.825, 17.496], [5.684, 11.473, 17.532], [0.074, 17.348, 17.528], [3.795, 1.232, 18.288], [3.951, 6.924, 17.709], [3.966, 12.704, 18.116], [4.122, 18.627, 18.057], [4.367, 4.122, 18.251], [4.522, 9.82, 18.118], [4.498, 15.661, 18.131], [4.406, 21.5, 18.163], [2.866, 5.84, 19.353], [2.931, 11.077, 19.691], [3.044, 17.226, 19.531], [2.75, 22.686, 19.816], [5.399, 2.395, 19.637], [0.137, 8.651, 19.795], [5.545, 13.883, 19.516], [-0.048, 20.07, 19.697], [3.357, 1.379, 22.006], [2.141, 5.679, 22.168], [4.003, 12.76, 21.113], [1.87, 16.01, 22.264], [4.404, 18.519, 21.188], [4.316, 4.153, 21.382], [5.139, 7.182, 21.99], [4.406, 15.619, 21.258], [0.479, 6.329, 19.5], [0.708, 11.514, 19.514], [0.751, 17.669, 19.575], [0.586, 0.169, 19.557], [2.192, 20.463, 19.529], [1.589, 3.812, 19.957], [2.368, 8.642, 19.5], [2.057, 14.803, 19.495], [0.314, 5.318, 21.25], [2.495, 3.252, 21.623], [0.167, 16.996, 21.357], [2.8, 14.354, 21.246], [7.002, 14.176, 23.713], [9.784, 12.353, 23.143], [7.228, 17.517, 23.826], [9.64, 15.73, 23.578], [7.218, 20.739, 23.429], [10.091, 19.147, 23.124], [7.357, 23.978, 23.395], [10.118, 22.396, 23.416], [7.049, 27.514, 24.018], [10.493, 25.732, 23.258], [6.909, 30.57, 23.354], [9.679, 28.887, 23.355], [7.063, 33.878, 23.436], [9.872, 32.182, 23.405], [7.976, 15.755, 26.099], [10.71, 14.067, 25.923], [8.16, 19.237, 25.969], [10.724, 17.402, 25.927], [8.125, 22.386, 25.852], [10.997, 20.686, 25.844], [8.167, 25.516, 25.927], [11.019, 24.118, 25.816], [8.053, 29.186, 26.039], [10.599, 27.352, 25.985], [7.972, 32.289, 25.865], [10.86, 30.569, 25.894], [8.006, 12.379, 25.928], [10.831, 33.924, 25.836], [7.092, 14.14, 28.49], [9.924, 12.49, 28.49], [7.092, 17.441, 28.49], [9.924, 15.79, 28.49], [7.092, 20.741, 28.49], [9.924, 19.091, 28.49], [7.092, 24.042, 28.49], [9.924, 22.391, 28.49], [7.092, 27.342, 28.49], [9.924, 25.692, 28.49], [7.092, 30.642, 28.49], [9.924, 28.992, 28.49], [7.092, 33.943, 28.49], [9.924, 32.292, 28.49], [8.036, 15.79, 31.004], [10.868, 14.14, 31.004], [8.036, 19.091, 31.004], [10.868, 17.441, 31.004], [8.036, 22.391, 31.004], [10.868, 20.741, 31.004], [8.036, 25.692, 31.004], [10.868, 24.042, 31.004], [8.036, 28.992, 31.004], [10.868, 27.342, 31.004], [8.036, 32.292, 31.004], [10.868, 30.642, 31.004], [8.036, 12.49, 31.004], [10.868, 33.943, 31.004]]}, "structure_relaxed_by_DFT": {"cell_angstrom": [[5.665, 0.0, 0.0], [0.0, 23.103, 0.0], [0.0, 0.0, 36.504]], "elements": ["Sc", "Sc", "Sc", "Sc", "O", "O", "O", "O", "O", "O", "O", "O", "La", "La", "La", "La", "La", "La", "La", "La", "O", "O", "O", "O", "O", "O", "O", "O", "O", "O", "O", "O", "O", "O", "O", "O", "Sc", "Sc", "Sc", "Sc", "Sc", "Sc", "Sc", "Sc", "O", "O", "O", "O", "O", "O", "O", "O", "La", "La", "La", "La", "La", "La", "La", "La", "O", "O", "O", "O", "O", "O", "O", "O", "O", "O", "O", "O", "O", "O", "O", "O", "Sc", "Sc", "Sc", "Sc", "Sc", "Sc", "Sc", "Sc", "O", "O", "O", "O", "O", "O", "O", "O", "La", "La", "La", "La", "La", "La", "La", "La", "O", "O", "O", "O", "O", "O", "O", "O", "O", "O", "O", "O", "O", "O", "O", "O", "Sc", "Sc", "Sc", "Sc", "Sc", "Sc", "Sc", "Sc", "O", "O", "O", "O", "O", "O", "O", "O", "La", "La", "La", "La", "La", "La", "La", "La", "O", "O", "O", "O", "O", "O", "O", "O", "O", "O", "O", "O", "O", "O", "O", "O", "Sc", "Sc", "Sc", "Sc", "Hf", "Hf", "Hf", "Hf", "Hf", "Hf", "Hf", "Hf", "Hf", "Hf", "Hf", "Hf", "Hf", "Hf", "Hf", "Hf", "Hf", "Hf", "Hf", "Hf", "Hf", "Hf", "Hf", "Hf", "Hf", "Hf", "Hf", "Hf", "Hf", "Hf", "Hf", "Hf", "Hf", "Hf", "Hf", "Hf", "Hf", "Hf", "Hf", "Hf", "Hf", "Hf", "Hf", "Hf", "Hf", "Hf", "Hf", "Hf", "Hf", "Hf", "Hf", "Hf", "Hf", "Hf", "Hf", "Hf"], "positions_angstrom": [[2.74, 2.979, 5.5], [2.74, 8.755, 5.5], [2.74, 14.53, 5.5], [2.74, 20.306, 5.5], [1.393, 1.767, 5.837], [1.393, 7.543, 5.837], [1.393, 13.319, 5.837], [1.393, 19.094, 5.837], [1.782, 4.508, 5.894], [1.782, 10.283, 5.894], [1.782, 16.059, 5.894], [1.782, 21.835, 5.894], [2.696, 0.258, 7.429], [2.696, 6.034, 7.429], [2.696, 11.81, 7.429], [2.696, 17.586, 7.429], [0.179, 3.242, 7.424], [0.179, 9.017, 7.424], [0.179, 14.793, 7.424], [0.179, 20.569, 7.424], [3.546, 2.675, 7.278], [3.546, 8.45, 7.278], [3.546, 14.226, 7.278], [3.546, 20.002, 7.278], [4.959, 5.476, 7.501], [4.959, 11.252, 7.501], [4.959, 17.028, 7.501], [4.959, 22.804, 7.501], [1.659, 4.567, 9.017], [1.659, 10.343, 9.017], [1.659, 16.119, 9.017], [1.659, 21.894, 9.017], [1.191, 1.709, 8.992], [1.191, 7.485, 8.992], [1.191, 13.261, 8.992], [1.191, 19.037, 8.992], [2.867, 2.889, 9.463], [2.867, 8.665, 9.463], [2.867, 14.441, 9.463], [2.867, 20.216, 9.463], [5.61, 0.015, 9.402], [5.61, 5.791, 9.402], [5.61, 11.566, 9.402], [5.61, 17.342, 9.402], [3.99, 1.208, 9.883], [3.99, 6.984, 9.883], [3.99, 12.759, 9.883], [3.99, 18.535, 9.883], [4.49, 4.072, 9.923], [4.49, 9.847, 9.923], [4.49, 15.623, 9.923], [4.49, 21.399, 9.923], [2.88, 5.53, 11.47], [2.88, 11.305, 11.47], [2.88, 17.081, 11.47], [2.88, 22.857, 11.47], [5.61, 2.636, 11.471], [5.61, 8.411, 11.471], [5.61, 14.187, 11.471], [5.61, 19.963, 11.471], [2.289, 3.058, 11.447], [2.289, 8.834, 11.447], [2.289, 14.61, 11.447], [2.289, 20.385, 11.447], [0.55, 0.185, 11.461], [0.55, 5.961, 11.461], [0.55, 11.737, 11.461], [0.55, 17.512, 11.461], [4.507, 4.068, 13.063], [4.507, 9.844, 13.063], [4.507, 15.619, 13.063], [4.507, 21.395, 13.063], [3.99, 1.18, 13.063], [3.99, 6.956, 13.063], [3.99, 12.732, 13.063], [3.99, 18.507, 13.063], [0.0, 0.0, 13.481], [0.0, 5.776, 13.481], [0.0, 11.552, 13.481], [0.0, 17.327, 13.481], [2.832, 2.888, 13.481], [2.832, 8.664, 13.481], [2.832, 14.439, 13.481], [2.832, 20.215, 13.481], [1.174, 1.692, 13.939], [1.171, 7.466, 13.894], [1.17, 13.251, 13.922], [1.166, 19.032, 13.91], [1.664, 4.566, 13.887], [1.666, 10.364, 13.898], [1.67, 16.14, 13.893], [1.661, 21.921, 13.915], [2.73, 0.242, 15.526], [2.777, 6.041, 15.456], [2.774, 11.799, 15.491], [2.771, 17.597, 15.474], [0.044, 3.126, 15.49], [0.086, 8.898, 15.471], [0.071, 14.686, 15.491], [0.065, 20.457, 15.496], [3.334, 2.699, 15.611], [3.419, 8.521, 15.462], [3.39, 14.247, 15.526], [3.394, 20.073, 15.507], [5.11, 5.533, 15.495], [5.099, 11.352, 15.513], [5.105, 17.148, 15.519], [5.059, 22.98, 15.534], [1.661, 4.629, 17.06], [1.682, 10.318, 17.043], [1.668, 16.138, 17.006], [1.57, 21.896, 17.033], [1.009, 1.804, 17.237], [1.233, 7.424, 16.97], [1.125, 13.254, 17.123], [1.203, 18.999, 17.056], [2.732, 2.963, 17.583], [2.869, 8.671, 17.46], [2.806, 14.466, 17.517], [2.812, 20.252, 17.532], [5.605, 23.066, 17.563], [0.02, 5.812, 17.476], [5.685, 11.47, 17.517], [0.043, 17.319, 17.51], [3.808, 1.207, 18.237], [3.982, 6.932, 17.735], [3.965, 12.687, 18.031], [4.05, 18.554, 17.97], [4.399, 4.126, 18.154], [4.545, 9.794, 18.053], [4.495, 15.63, 18.057], [4.449, 21.43, 18.043], [2.934, 5.865, 19.414], [2.913, 11.098, 19.66], [3.008, 17.262, 19.56], [2.732, 22.668, 19.87], [5.426, 2.38, 19.57], [0.129, 8.624, 19.803], [5.535, 13.889, 19.501], [-0.035, 20.053, 19.64], [3.392, 1.368, 21.905], [2.189, 5.72, 22.011], [3.991, 12.763, 21.057], [1.748, 15.958, 22.231], [4.405, 18.562, 21.147], [4.347, 4.113, 21.285], [5.087, 7.122, 21.876], [4.364, 15.643, 21.223], [0.544, 6.256, 19.466], [0.706, 11.547, 19.463], [0.703, 17.598, 19.522], [0.597, 0.15, 19.498], [2.21, 20.435, 19.494], [1.794, 3.629, 19.695], [2.36, 8.613, 19.484], [2.066, 14.787, 19.448], [0.318, 5.314, 21.224], [2.541, 3.198, 21.486], [0.121, 17.053, 21.344], [2.774, 14.341, 21.212], [7.105, 14.166, 23.708], [9.848, 12.308, 23.078], [7.403, 17.498, 23.731], [9.702, 15.644, 23.546], [7.24, 20.757, 23.352], [10.028, 19.247, 23.083], [7.384, 23.961, 23.317], [10.148, 22.433, 23.362], [7.07, 27.487, 23.887], [10.474, 25.718, 23.196], [6.924, 30.537, 23.294], [9.669, 28.906, 23.28], [7.074, 33.891, 23.337], [9.936, 32.165, 23.325], [8.009, 15.775, 26.002], [10.744, 14.007, 25.824], [8.2, 19.259, 25.859], [10.795, 17.466, 25.718], [8.147, 22.378, 25.759], [11.036, 20.707, 25.737], [8.268, 25.549, 25.756], [11.065, 24.147, 25.719], [8.093, 29.17, 25.925], [10.696, 27.399, 25.883], [7.992, 32.269, 25.707], [10.912, 30.579, 25.769], [8.081, 12.332, 25.814], [10.886, 33.93, 25.717], [7.144, 14.138, 28.346], [9.976, 12.488, 28.346], [7.144, 17.438, 28.346], [9.976, 15.788, 28.346], [7.144, 20.739, 28.346], [9.976, 19.089, 28.346], [7.144, 24.039, 28.346], [9.976, 22.389, 28.346], [7.144, 27.34, 28.346], [9.976, 25.689, 28.346], [7.144, 30.64, 28.346], [9.976, 28.99, 28.346], [7.144, 33.94, 28.346], [9.976, 32.29, 28.346], [8.088, 15.788, 30.86], [10.92, 14.138, 30.86], [8.088, 19.088, 30.86], [10.92, 17.438, 30.86], [8.088, 22.389, 30.86], [10.92, 20.739, 30.86], [8.088, 25.689, 30.86], [10.92, 24.039, 30.86], [8.088, 28.99, 30.86], [10.92, 27.34, 30.86], [8.088, 32.29, 30.86], [10.92, 30.64, 30.86], [8.088, 12.488, 30.86], [10.92, 33.94, 30.86]]}, "notes_on_the_results": {"warnings": ["The ceramic's top, from which the height is taken, is at its highest O, and 0.28 Å above the bare face's. Of the atoms in its outer 1 Å, 5 of 8 O have risen by 0.25 to 0.84 Å and 2 of 4 Sc have sunk by 0.16 to 0.18 Å. The rest have kept their heights within 0.1 Å.", "The interface on the other reconstruction lies within 0.1 J/m² of this one, which is too near to tell which would form. It has a height of 1.38 Å. It has a barrier of 1.80 eV.", "The lowest reconstruction that was found lies 0.07 J/m² below the bare slab to which the work to part is counted, but doesn't fit this cell. So the work may be up to that much too high. The searches were short, so there may be lower ones.", "To fit the cell, the film's area is enlarged by over 5%. The metal's surface energy is that strained film's. The comparison with measurements used unstrained ones, so it doesn't test this one.", "The work to part, the contact angle and any cap on the work of adhesion are the strained film's too. A thick film or a drop would shed the strain, and its values would need a less strained cell."]}, "run_times": ["search of a film's placings with PET-MAD (216 atoms): 232 s on 16 vCPUs (AMD EPYC).", "r²SCAN+rVV10 relaxation of a slab (216 atoms): 787 s on 60 vCPUs (Intel Xeon).", "r²SCAN+rVV10 relaxation of a slab, 5 runs (56 to 160 atoms): 133 to 3,699 s each on 16 vCPUs (AMD EPYC, Intel Xeon).", "r²SCAN+rVV10 single point of a bare slab, 2 runs (160 atoms): 219 to 317 s each on 16 vCPUs (Intel Xeon).", "r²SCAN+rVV10 single point of a bare film in the DFT code, 2 runs (56 atoms): 133 to 225 s each on 16 vCPUs (Intel Xeon).", "r²SCAN+rVV10 single point of a joined cell, 2 runs (216 atoms): 155 to 371 s each on 32 vCPUs (Intel Xeon).", "r²SCAN+rVV10 single point of a crystal (20 atoms): 7 s on 16 vCPUs (AMD EPYC).", "HSE06 single point of a crystal (20 atoms): 34 s on 16 vCPUs (Intel Xeon).", "search of a film's placings with PET-MAD (216 atoms): 314 s on 16 vCPUs (AMD EPYC).", "r²SCAN+rVV10 relaxation of a joined cell (216 atoms): 1,826 s on 32 vCPUs (Intel Xeon).", "r²SCAN+rVV10 relaxation of a bare slab, 2 runs (160 atoms): 203 to 4,950 s each on 16 vCPUs (Intel Xeon).", "r²SCAN+rVV10 relaxation of a bare film in the DFT code, 2 runs (56 atoms): 253 to 1,063 s each on 16 vCPUs (AMD EPYC).", "r²SCAN+rVV10 relaxation of a metal's crystal and slab, 2 runs (8 atoms): 22 to 35 s each on 16 vCPUs (AMD EPYC)."]}